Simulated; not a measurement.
{"formula": "MoFeP", "space_group": "Pnma", "property": "orbital make-up of the electronic states", "method": {"name": "r²SCAN, with Löwdin's projections of the states", "program": "our DFT code", "known_error": "In our tests on 61 crystals, our DFT code and VASP agreed within 0.05 eV on a centre and 1 point on a share nine times in ten, but another choice of orbitals often changes a share by 10 to 60% of itself, and typically moves a centre by 0.1 eV, or by 0.3 for an early metal's d and 0.7 for a metal's p."}, "notes": ["Our DFT code projects the states on free atoms' orbitals, made orthogonal by Löwdin's method, and our own script averages over energy, so counts and shares are approximate.", "A shell's centre is the mean energy of the middle 80% of its filled states, over all its element's atoms, and its marks are the means around their 10% and 90% points. Its count includes its share of the bonds, so a formally empty shell has one too.", "Energies are from the Fermi level, and states are counted down to −12 eV, or −17 for Mo 4d and P 3p. A shell may have gaps between its marks, so its centre is a mean and needn't be a level. Weight in a distant band can pull a mark far out, and the centre too.", "Densities of states are of both spins, and are converged to about 5%, except beside narrow peaks and in dips. Those at the Fermi level are averaged over about 0.1 eV, so beside a steep edge they take in its tail.", "The rest of the states lies in shells that aren't named, such as most elements' outer s, or in no orbital, as between the atoms. Most metals' empty p shells aren't projected on, so their neighbours' counts and shares take in part of that weight.", "The remaining notes are on the crystal's structure and ground state.", "r²SCAN puts the magnetic metals Cr, Fe and Co too low in energy beside many of their compounds, so one that has been made can seem unstable, most of all where that element is among its competing phases.", "r²SCAN can give a metal moments that are too large, or that the real one lacks, and can choose the wrong order."], "caution": "The crystal's structure or ground state is in some doubt; see the notes after the results.", "structure": {"cell": {"a": 5.893, "b": 3.638, "c": 6.682}, "sites": [["Mo", "4c", 0.027, 0.25, 0.1727], ["Fe", "4c", 0.14, 0.25, 0.5629], ["P", "4c", 0.2719, 0.25, 0.88]], "relaxed_in": "r²SCAN", "starting_structure": "a calculated one from the Materials Project"}, "values": {"filled_shells": {"Mo 4d": {"electrons_per_atom": 5.4, "centre_eV": -3.21, "lower_mark_eV": -7.4, "upper_mark_eV": -0.5}, "Fe 3d": {"electrons_per_atom": 7.0, "centre_eV": -2.13, "lower_mark_eV": -5.0, "upper_mark_eV": -0.6}, "P 3p": {"electrons_per_atom": 3.5, "centre_eV": -5.79, "lower_mark_eV": -7.6, "upper_mark_eV": -3.4}}, "states_at_the_fermi_level_per_eV_per_atom": 0.37, "mean_states_per_eV_per_atom_in_ranges_from_the_fermi_level": {"−1.5 to 0 eV": 0.97, "−0.3 to 0 eV": 0.55, "0 to 0.3 eV": 0.43, "0 to 1.5 eV": 0.75}, "shares_at_the_fermi_level_percent": {"Mo 4d": 47, "Fe 3d": 45, "P 3p": 3, "the rest": 5}, "states_at_the_fermi_level_per_eV_per_atom_of_its_element": {"Mo 4d": 0.52, "Fe 3d": 0.5, "P 3p": 0.034}}, "ground_state": {"method": "r²SCAN", "program": "our DFT code", "energy_above_hull_meV_per_atom": 16, "magnetic_order": "antiferromagnetic", "kind_of_order_is_decided_in_this_method": false}, "notes_on_the_results": {"notes": ["Within 1.5 eV of the Fermi level the density of states, per eV and atom and averaged over about 0.1 eV, is highest (1.27) at the lower end of that range. Within 1.5 eV of the Fermi level it is lowest (0.37) at the Fermi level.", "The remaining notes are on the crystal's structure and ground state.", "Learned potentials relaxed some other structures of this formula and put them higher, and DFT didn't calculate them, so one may still be lower.", "The magnetic order is undecided, since the lowest states are too close to rank with confidence."]}, "run_times": {"this_property": ["Our DFT code, r²SCAN single point with density of states (12 atoms, 360 k-points, 1,980-point k-mesh for the density of states, spin-polarised): 1.8 min on 16 vCPUs (AMD EPYC)."]}}